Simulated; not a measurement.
{"formula": "BaMoO4", "space_group": "P2_1/m", "property": "Seebeck coefficient against doping and temperature", "of": {"carriers": "electrons"}, "method": {"name": "Boltzmann equation at a constant relaxation time, on r²SCAN's bands with spin–orbit coupling", "program": "The DFT code and BoltzTraP2 26.3.1", "known_error": "In our only tests with gaps over 1 eV in r²SCAN, on three oxides and TiCoSb, whose gaps reach 2.2 eV, it fell short of all 14 measured coefficients, typically by a third."}, "notes": ["BoltzTraP2 interpolated the bands from 210 k-points that symmetry leaves distinct, and misses further points near the edges by about 1 meV.", "Each mass is that of one parabolic band with as many electrons and the same conductivity or Seebeck coefficient.", "The values without an axis are for grains of all orientations side by side. In so low a symmetry the axes are the conductivity's principal ones, which are found anew at each doping and temperature.", "While one sign of carrier conducts, the coefficient depends on how the relaxation time changes with energy, and not on its length. The second set of values has scattering in proportion to the density of states, which in doped crystals missed measurements by more, nearly always falling short, and sometimes had the wrong sign.", "Doping only moves the Fermi level in the static crystal's bands, which is crude at 10²¹ per cm³. Phonon drag and polarons are left out, and whether the crystal can be so doped or so heated isn't calculated.", "The remaining notes are on the crystal's structure and ground state.", "In a wide-gap oxide of Ti, V, Nb, Ta, Mo or W, the gap in r²SCAN is typically 0 to 15% below the measured edge of absorption, by our tests."], "caution": "Some of these results are doubtful; see the notes after them.", "structure": {"cell": {"a": 4.746, "b": 5.871, "c": 7.492, "beta": 98.77}, "sites": [["Ba", "2e", 0.1579, 0.25, 0.3157], ["Mo", "2e", 0.4341, 0.25, 0.789], ["O", "2e", 0.3615, 0.25, 0.012], ["O", "2e", 0.8044, 0.25, 0.7893], ["O", "4f", 0.3055, 0.0088, 0.6559]], "relaxed_in": "r²SCAN", "starting_structure": "a calculated one from the Alexandria database"}, "values": {"net_doping_per_cm3": [1e+18, 1e+19, 1e+20, 1e+21], "seebeck_coefficient_microvolt_per_K": {"300 K": [-803, -605, -407, -210], "600 K": [-858, -659, -461, -262], "900 K": [-886, -687, -489, -290]}, "seebeck_coefficient_with_scattering_by_density_of_states_microvolt_per_K": {"300 K": [-752, -553, -356, -169], "600 K": [-845, -647, -449, -254], "900 K": [-888, -690, -492, -295]}, "seebeck_coefficient_by_axis_microvolt_per_K": {"best conducting": {"300 K": [-803, -605, -406, -210], "600 K": [-858, -660, -461, -263], "900 K": [-887, -688, -490, -291]}, "second": {"300 K": [-800, -602, -404, -208], "600 K": [-854, -655, -457, -258], "900 K": [-880, -682, -483, -284]}, "third": {"300 K": [-807, -608, -410, -211], "600 K": [-862, -663, -465, -266], "900 K": [-890, -691, -493, -294]}}, "conductivity_over_relaxation_time_1e18_per_ohm_m_s": {"300 K": [0.0035, 0.035, 0.35, 3.2], "600 K": [0.0021, 0.021, 0.21, 2.0], "900 K": [0.0015, 0.015, 0.15, 1.5]}, "conductivity_over_relaxation_time_by_axis_1e18_per_ohm_m_s": {"best conducting": {"300 K": [0.0062, 0.062, 0.61, 5.6], "600 K": [0.0037, 0.037, 0.37, 3.5], "900 K": [0.0027, 0.027, 0.27, 2.6]}, "second": {"300 K": [0.0025, 0.025, 0.25, 2.3], "600 K": [0.0015, 0.015, 0.14, 1.4], "900 K": [0.0011, 0.011, 0.1, 1.0]}, "third": {"300 K": [0.0018, 0.018, 0.18, 1.7], "600 K": [0.0011, 0.011, 0.11, 1.1], "900 K": [0.00084, 0.0084, 0.084, 0.82]}}, "fermi_level_above_the_conduction_band_bottom_eV": {"300 K": [-0.19, -0.13, -0.07, 0.0], "600 K": [-0.43, -0.31, -0.19, -0.07], "900 K": [-0.69, -0.51, -0.33, -0.15]}, "conductivity_mass_in_electron_masses": {"300 K": [8.0, 8.0, 8.1, 8.8], "600 K": [14, 14, 14, 14], "900 K": [18, 18, 18, 19]}, "seebeck_mass_in_electron_masses": {"300 K": [11, 11, 11, 10], "600 K": [8.4, 8.4, 8.4, 8.1], "900 K": [7.0, 7.0, 6.9, 6.8]}, "highest_power_factor_over_relaxation_time_1e10_W_per_m_K2_s": {"300 K": 14, "600 K": 14, "900 K": 13}, "doping_at_that_power_factor_per_cm3": {"300 K": 1e+21, "600 K": 1e+21, "900 K": 1e+21}, "seebeck_coefficient_at_that_power_factor_microvolt_per_K": {"300 K": -210, "600 K": -262, "900 K": -290}, "gap_of_these_bands_eV": 4.5}, "ground_state": {"method": "r²SCAN", "program": "dft", "energy_above_hull_meV_per_atom": 55, "magnetic_order": "none"}, "notes_on_the_results": {"notes": ["The electrons are so heavy that they may hop rather than move in bands, which the calculation assumes.", "The bands have a gap of 4.50 eV, against a gap of 4.50 eV without spin–orbit coupling.", "Within 0.3 eV of their bottom, the conduction bands have minima at the zone-boundary point k = (0.5, 0, 0) (one valley), at the zone-boundary point k = (0.5, 0.5, −0.5) (one valley, shared by 2 bands, 0.01 eV higher), at the zone-boundary point k = (0, 0, 0.5) (one valley, 0.06 eV higher), at the zone-boundary point k = (0.5, 0, −0.5) (one valley, 0.10 eV higher) and further off at other points. Here k is in the reciprocal axes of the conventional cell. Valleys with a barrier of under 15 meV between them count as one.", "The highest power factor is sought among the dopings of 10¹⁷ to 10²¹ per cm³ that give the coefficient the carriers' own sign, and leave the Fermi level within 0.5 eV of the gap. At 300, 600 and 900 K it is still rising at one of those limits.", "The remaining notes are on the crystal's structure and ground state.", "The crystal lies 55 meV per atom above another structure of this formula, a measured one (COD 2300459) in space group I4_1/a."]}, "run_times": {"this_property": ["r²SCAN+SOC single point with band energies, 2 runs (12 atoms, 40 k-points): 23 s (bands at 63 k-points) and 80 s (bands at 183 k-points) on 16 vCPUs (Intel Xeon).", "BoltzTraP2, band interpolation and Boltzmann transport (12 atoms, 15 bands, 210 irreducible k-points): 6 s on 4 vCPUs (AMD EPYC).", "BoltzTraP2, band interpolation and search for valleys (12 atoms, 15 bands, 210 irreducible k-points): 2 s on 4 vCPUs (AMD EPYC).", "Together these used 28 vCPU-minutes."]}}